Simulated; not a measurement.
{"formula": "Sc3AgC", "space_group": "R-3c", "property": "electric field gradients and quadrupole couplings", "method": {"name": "r²SCAN", "program": "dft", "known_error": "In our tests on 74 crystals, none a known magnet or with a U, 83 quadrupole couplings lay typically 10% from the measured ones, but small ones can be far off, and in four salts with nearly degenerate d orbitals Fe's Mössbauer splittings were mostly 1.6 to 3 times too large."}, "notes": ["The gradients are for atoms at rest. Vzz is the tensor's principal value of largest size. A coupling is the size of eQVzz/h, for the isotope's tabulated quadrupole moment Q (Stone, IAEA, INDC(NDS)-0833, 2021).", "The gradients are those of the magnetic state, whose order, uneven filling of the orbitals or slight distortion can give a site a gradient or an asymmetry that the structure's symmetry forbids. Where it makes a site's atoms differ, the largest is given. An NQR line leaves out the hyperfine field of that order, which would split it."], "caution": "Some of these results are doubtful; see the notes after them.", "structure": {"cell": {"a": 6.354, "c": 15.646}, "sites": [["Sc", "18e", 0.4457, 0, 0.25], ["Ag", "6a", 0, 0, 0.25], ["C", "6b", 0, 0, 0]], "relaxed_in": "r²SCAN", "starting_structure": "a calculated one from the Alexandria database"}, "values": {"sites": {"Sc": {"Vzz_1e21_V_per_m2": -9.67, "asymmetry": 0.03, "Vzz_axis": "towards a neighbouring C", "isotope": "45Sc", "quadrupole_coupling_size_MHz": 51.5, "highest_NQR_line_MHz": 11.0}, "Ag": {"Vzz_1e21_V_per_m2": -6.39, "asymmetry": 0.0}, "C": {"Vzz_1e21_V_per_m2": 0.01}}}, "ground_state": {"method": "r²SCAN", "program": "dft", "energy_above_hull_meV_per_atom": 0, "magnetic_order": "ferromagnetic", "kind_of_order_is_decided_in_this_method": false}, "notes_on_the_results": {"notes": ["Among the atoms of Sc, Vzz lies along 3 different directions.", "At Ag and C, a coarser mesh of k-points may change the gradient by up to a quarter, or by 0.04 × 10²¹ V/m² where it is small.", "At C the asymmetry comes out as 0.00. Only Vzz is given as a value, and it shows only that the gradient is near zero, since in a metal so small a one may be mostly the k-mesh's noise.", "The remaining notes are on the crystal's structure and ground state.", "The magnetic order is undecided, since the lowest states are too close to rank with confidence. DFT often gives a metal weak moments that the real one lacks, so this one's may not be real."]}, "run_times": {"this_property": ["r²SCAN single point with electric field gradients, 2 runs (10 atoms, spin-polarised): 40 s (13×13×13 k-mesh) and 43 s (1,024 k-points) on 16 vCPUs."]}}